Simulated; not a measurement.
{"formula": "HfZrNbAu", "space_group": "P4mm", "property": "relaxed structure and formation energy", "method": {"name": "r²SCAN", "program": "our DFT code", "known_error": "On alloys and other crystals with few anions or none in our tests, it missed measured formation enthalpies by 0.05 eV per atom and volumes by 1.5% on average. Its competing phases and elements may have used any of our builds. Put on one zero, their energies agreed within 0.13 meV per atom in nine of ten, but about one magnetic run in fifty ended in another state."}, "notes": ["A learned potential took the relaxation's first steps, and DFT finished it. No distortion of lower symmetry was looked for, except any that an order of spins or orbitals brings, so the crystal may be unstable against one.", "The values with spin–orbit coupling rest on a further run, with no atom moved. All the others leave it out. In our tests on six compounds, our DFT code and VASP differed by 0.01 eV per atom on average in the coupling's effect on the formation energy.", "The hull is built from a list of measured and predicted phases of these elements, in the same method. Most of those were relaxed by a learned potential and then loosely by DFT, which in a few left the potential's cell as it was.", "In our tests the cohesive energies of 22 transition metals missed by 0.4 eV per atom on average, and a compound carries its elements' errors in proportion.", "The states at the Fermi level are averaged over about 0.1 eV.", "Our list of phases has no other structure of this formula, so none was compared."], "values": {"formation_energy_eV_per_atom": -0.293, "energy_above_hull_meV_per_atom": 54, "cohesive_energy_eV_per_atom": 5.77, "band_gap_eV": 0.0, "states_at_fermi_level_per_eV_per_atom": 0.91, "unenhanced_sommerfeld_coefficient_mJ_per_K2_per_mol_of_atoms": 2.14, "density_g_per_cm3": 11.77, "volume_Å3_per_atom": 19.73, "magnetic_order": "none", "formation_energy_with_spin_orbit_eV_per_atom": -0.311, "band_gap_with_spin_orbit_eV": 0.0, "states_at_fermi_level_with_spin_orbit_per_eV_per_atom": 0.91, "dimensions_of_bonding": 3, "is_polar": true, "nearest_neighbours_Å": {"Hf–Nb": 2.92, "Zr–Nb": 2.93, "Hf–Au": 2.95}, "neighbours": {"Hf": "4 Nb at 2.92 Å, 4 Au at 2.95 Å, 2 Zr at 3.28 and 3.43 Å and 4 Hf at 3.43 Å", "Zr": "4 Nb at 2.93 Å, 4 Au at 2.99 Å, 2 Hf at 3.28 and 3.43 Å and 4 Zr at 3.43 Å", "Nb": "4 Hf at 2.92 Å, 4 Zr at 2.93 Å, 2 Au at 3.32 and 3.40 Å and 4 Nb at 3.43 Å", "Au": "4 Hf at 2.95 Å, 4 Zr at 2.99 Å, 2 Nb at 3.32 and 3.40 Å and 4 Au at 3.43 Å"}, "lowest_mixture_of_other_formulas": [{"formula": "HfZrAu", "space_group": "I4mm", "share_of_atoms": 0.75, "formation_energy_eV_per_atom": -0.462, "structure_is_from": "OQMD"}, {"formula": "Nb", "share_of_atoms": 0.25}], "energy_above_that_mixture_meV_per_atom": 54}, "structure": {"cell": {"a": 3.429, "c": 6.712}, "sites": [["Hf", "1a", 0, 0, 0], ["Zr", "1a", 0, 0, 0.4883], ["Nb", "1b", 0.5, 0.5, 0.2426], ["Au", "1b", 0.5, 0.5, 0.7484]], "relaxed_in": "r²SCAN", "before_relaxation": {"source": "a calculated one from the Alexandria database", "space_group": "P4mm", "cell": {"a": 3.449, "c": 6.706}, "sites": [["Hf", "1a", 0, 0, 0], ["Zr", "1a", 0, 0, 0.4876], ["Nb", "1b", 0.5, 0.5, 0.2421], ["Au", "1b", 0.5, 0.5, 0.749]]}}, "notes_on_the_results": {"notes": ["The formation energy is relative to hcp Hf, ω-Zr (lower in r²SCAN than its usual form), bcc Nb and fcc Au.", "No lower state came from starting with parallel or opposed spins."]}, "run_times": {"relaxation_and_ground_state": ["The learned potential PET-MAD, first guess at the structure, which DFT may not use (4 atoms): 12 s on 4 vCPUs (AMD EPYC).", "Our DFT code, r²SCAN single point, 16 runs: from 8 s (4 atoms, 384 k-points, spin-polarised, light settings) to 36 s (8 atoms, 250 k-points, spin-polarised, light settings) on 4 vCPUs, summing to 4.2 min.", "Our DFT code, r²SCAN relaxation (4 atoms, 486 k-points, 5 steps): 15 s on 4 vCPUs (AMD EPYC).", "Our DFT code, r²SCAN relaxation (4 atoms, 2,700 k-points, 5 steps): 19 s on 16 vCPUs (AMD EPYC).", "Our DFT code, r²SCAN single point with band energies (4 atoms, 512 k-points, bands at 256 k-points): 14 s on 4 vCPUs (AMD EPYC).", "Our DFT code, r²SCAN single point with density of states (4 atoms, 1,728 k-points): 26 s on 4 vCPUs (AMD EPYC).", "Our DFT code, r²SCAN+SOC single point with density of states (4 atoms, 1,728 k-points): 23 s on 16 vCPUs (AMD EPYC).", "Together these used 32 vCPU-minutes."]}}